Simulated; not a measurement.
{"formula": "LaTi4(PO4)6", "space_group": "P1", "property": "a calculation that gave no result", "of": {"calculation": "a slab", "settings": {"faces": 3, "most_electrons": 3000, "hybrid_electrons": 1200, "states": true, "thickness": 12, "hybrid": true}, "face": "(0 1 -1)", "cut": "2 of 2"}, "method": {"name": "a slab, for the crystal as relaxed in r²SCAN+U (U = 1.4 eV on Ti)", "program": "dft"}, "notes": ["The remaining notes are on the crystal's structure and ground state.", "r²SCAN+U can choose the wrong magnetic order, or give one to a crystal that really has none.", "A U can give moments to a compound with one d electron that really has none, as it does the metal SrVO₃, and VO₂, whose ions really pair."], "caution": "Some of these results are doubtful; see the notes after them.", "structure": {"cell": {"a": 8.301, "b": 8.319, "c": 8.945, "alpha": 90.08, "beta": 117.55, "gamma": 119.94}, "sites": [["La", "1a", -0.0159, -0.0091, -0.0067], ["Ti", "1a", 0.2605, 0.644, 0.9396], ["Ti", "1a", 0.2663, 0.144, 0.45], ["Ti", "1a", 0.6655, 0.841, 0.5528], ["Ti", "1a", 0.676, 0.352, 0.0649], ["P", "1a", 0.179, 0.4551, 0.2472], ["P", "1a", 0.1866, 0.2508, 0.7589], ["P", "1a", 0.459, 0.0287, 0.2426], ["P", "1a", 0.47, 0.9631, 0.756], ["P", "1a", 0.7516, 0.751, 0.2446], ["P", "1a", 0.7569, 0.5285, 0.7578], ["O", "1a", 0.1183, 0.2479, 0.2584], ["O", "1a", 0.1777, 0.2033, 0.5876], ["O", "1a", 0.2287, 0.4816, 0.0998], ["O", "1a", 0.2498, 0.4591, 0.801], ["O", "1a", 0.2691, 0.8431, 0.0825], ["O", "1a", 0.3047, 0.8154, 0.7982], ["O", "1a", 0.344, 0.2192, 0.9133], ["O", "1a", 0.3401, 0.9871, 0.5766], ["O", "1a", 0.3389, 0.1127, 0.2676], ["O", "1a", 0.3713, 0.6013, 0.4258], ["O", "1a", 0.5519, 0.3706, 0.5835], ["O", "1a", 0.5823, 0.778, 0.0962], ["O", "1a", 0.5805, 0.9952, 0.4104], ["O", "1a", 0.6031, 0.8906, 0.7449], ["O", "1a", 0.6206, 0.1775, 0.1976], ["O", "1a", 0.6375, 0.1599, 0.8998], ["O", "1a", 0.6905, 0.5438, 0.1949], ["O", "1a", 0.7117, 0.5196, 0.9066], ["O", "1a", 0.7801, 0.7968, 0.4215], ["O", "1a", 0.8188, 0.7309, 0.7359], ["O", "1a", 0.9461, 0.5089, 0.8034], ["O", "1a", 0.9612, 0.1075, 0.7337], ["O", "1a", 0.9733, 0.8948, 0.2584], ["O", "1a", 0.9817, 0.4653, 0.1969]], "relaxed_in": "r²SCAN+U (U = 1.4 eV on Ti)", "starting_structure": "a guess, made by putting other elements into another crystal's structure, and relaxing or resizing it with learned potentials"}, "ground_state": {"method": "r²SCAN+U", "program": "dft", "energy_above_hull_meV_per_atom": 7, "magnetic_order": "ferromagnetic", "kind_of_order_is_decided_in_this_method": false}, "notes_on_the_results": {"notes": ["Those differ slightly, which adds to the error of any difference between the runs, and can by itself fail a check.", "The slab of (0 1 -1) gave no values. A run needed more time or memory than it was given.", "The remaining notes are on the crystal's structure and ground state.", "The magnetic order is undecided, since the lowest states are too close to rank with confidence. The spins lie 8.3 Å or more apart and hardly couple, so they would be paramagnetic at all but the lowest temperatures."]}, "run_times": {"this_calculation": ["The learned potential PET-OMat, first guess at the structure, which DFT may not use (35 atoms): 18 s on 4 vCPUs (AMD EPYC).", "The learned potential PET-OMat, screening and relaxations of candidate slabs, 5 runs: from 3.6 min (at most 96 atoms, 1 face) to 26 min (at most 200 atoms, 9 faces) on 16 vCPUs (AMD EPYC), summing to 50 min.", "r²SCAN+U single point, 14 runs: from 53 s (35 atoms, 80 k-points, spin-polarised) to 50 min (105 atoms, 49 k-points, spin-polarised, cell with vacuum) on 16 vCPUs, summing to 2.8 h.", "r²SCAN+U relaxation in a fixed cell, 2 runs (70 atoms, 9 k-points, spin-polarised, cell with vacuum, 8 steps): 21 to 34 min each on 16 vCPUs.", "r²SCAN+U relaxation in a fixed cell, 8 runs (spin-polarised): from 3.3 min (70 atoms, 9 k-points, cell with vacuum, 9 steps) to 7.0 min (70 atoms, 9 k-points, cell with vacuum, 8 steps) on 16 vCPUs, summing to 44 min.", "r²SCAN+U single point, with its SCF unconverged, 6 runs (105 atoms, spin-polarised, cell with vacuum): from 26 min (16 k-points) to 1.7 h (49 k-points) on 32 vCPUs, summing to 6.3 h.", "r²SCAN+U single point, out of memory, 3 runs (105 atoms, 49 k-points, spin-polarised, cell with vacuum): 14 to 29 s each on 32 vCPUs (Intel Xeon), summing to 65 s.", "r²SCAN+U single point, 4 runs (105 atoms, spin-polarised, cell with vacuum): from 72 min (16 k-points) to 2.5 h (49 k-points) on 32 vCPUs (Intel Xeon), summing to 7.4 h.", "r²SCAN+U single point with band energies, 2 runs (35 atoms, bands at 1 k-point, spin-polarised): 34 s (3×3×3 k-mesh) and 57 s (60 k-points) on 16 vCPUs (AMD EPYC).", "HSE06 single point with band energies (35 atoms, 3×3×3 k-mesh, bands at 6 k-points, spin-polarised): 2.1 min on 32 vCPUs (AMD EPYC).", "Together these used 525 vCPU-hours."]}}